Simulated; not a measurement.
{"formula": "YbPO4", "space_group": "I4_1/a", "property": "magnetic ordering temperature, exchange couplings and magnons", "method": {"name": "r²SCAN fit to collinear orders' energies, with a classical Monte Carlo", "program": "The DFT code and UppASD 6.0.2", "known_error": "Our tests had too few crystals with such spins to give its error."}, "notes": ["These values belong to the calculated collinear order, which may well not be the real one, and another order would have others.", "The couplings are from the energies of collinear orders, with the relaxed crystal held. 12 runs were made, in cells of up to 24 atoms. The k-meshes have 72 to 144 points.", "The Curie–Weiss temperature is much rougher than an ordering temperature, and can have the wrong sign where couplings compete.", "With the same couplings, quantum spins S would have mean-field and Curie–Weiss temperatures (S + 1)/S times as large as these classical ones.", "The remaining notes are on the crystal's structure and ground state.", "A real form can lie above another if it is made at high pressure or temperature. DFT can also misrank two forms, as r²SCAN puts rutile above anatase, and hcp Co above bcc.", "r²SCAN binds trivalent Yb too weakly, by about 0.6 eV for each Yb atom beyond its usual error, and divalent YbCl₂ by 0.4, in our tests against measurement. It also puts Yb's filled 4f levels too high, which narrows the gap of a compound of divalent Yb or closes it.", "Beside the open 4f shell of trivalent Ce, Eu or Yb, the gap in r²SCAN usually opens at the 4f levels, and was 4 to 8 times too narrow in our tests on five oxides.", "With spin–orbit coupling a gap in r²SCAN is usually too narrow, so it needn't be nearer the real one than the gap without.", "r²SCAN can choose the wrong magnetic order, or give one to a crystal that really has none."], "caution": "The crystal's structure or ground state is in some doubt; see the notes after the results.", "values": {"curie_temperature_K": null}, "structure": {"origin_choice": 2, "cell": {"a": 4.781, "c": 11.015}, "sites": [["Yb", "4a", 0, 0.25, 0.125], ["P", "4b", 0, 0.25, 0.625], ["O", "16f", 0.1278, 0.0076, 0.6998]], "relaxed_in": "r²SCAN", "starting_structure": "a calculated one from the Materials Project"}, "ground_state": {"method": "r²SCAN", "program": "dft", "energy_above_hull_meV_per_atom": 66, "magnetic_order": "ferromagnetic", "kind_of_order_is_decided_in_this_method": false}, "notes_on_the_results": {"notes": ["Because of the f moments of Yb, none of the figures below is given as a value.", "They are fitted to E = −Σ J e·e over pairs of unit vectors, so a positive J favours parallel spins. There are 5 couplings, out to 6.8 Å, which take in those of longer bonds. The fit has no separate term for one bond within that reach, at 6.01 Å, so its coupling is either missing or taken in by others. The fit misses the energies by 0.00 meV per spin, where those energies span 0.36 meV per spin. The spins are Yb 1.0 μB, by the orders' net moments. Spin–orbit coupling is left out, and the functional describes the f moments of Yb badly, so what follows may be far from the truth.", "The chief couplings in meV, each with the first atom's number of such neighbours: Yb–Yb +0.08 (4 at 3.65 Å), +0.03 (4 at 4.78 Å), +0.01 (4 at 6.01 Å), 0.00 (8 at 6.46 Å), +0.01 (4 at 6.76 Å).", "All of one atom's couplings add up to: Yb +0.54 meV.", "In the model this order is stable against every small turn, so no spiral, canting or other order lies lower.", "In a classical Monte Carlo (UppASD) it orders at 1.6 K, against 2.1 K in mean field. The Curie–Weiss temperature is +2.1 K for these classical spins.", "Magnons, by UppASD's linear spin-wave theory without anisotropy: their band is 1.5 meV wide, and the stiffness D of ħω = Dq² is 3.6 meV Å². That is an exchange stiffness A of 0.02 pJ/m.", "The remaining notes are on the crystal's structure and ground state.", "The crystal lies 66 meV per atom above another structure of this formula, a measured one (COD 9001660) in space group I4_1/amd.", "The magnetic order is undecided, since the lowest states are too close to rank with confidence.", "The gap depends on the order: in r²SCAN and on the same k-points, another state, with opposed spins and no net moment, has a gap that is 0.06 eV wider."]}, "run_times": {"this_property": ["r²SCAN single point, 4 runs (spin-polarised): from 12 s (12 atoms, 144 k-points) to 42 s (24 atoms, 72 k-points) on 4 vCPUs (AMD EPYC), summing to 93 s.", "r²SCAN single point, 8 runs (24 atoms, spin-polarised): from 11 s (72 k-points) to 40 s (90 k-points) on 16 vCPUs (AMD EPYC), summing to 3.0 min.", "UppASD, classical Heisenberg Monte Carlo temperature scan with the model's ground state and spin waves (2 spins and 24 couplings per cell, supercells of some thousands of spins): 25 s on 16 vCPUs (AMD EPYC).", "Together these used 60 vCPU-minutes."]}}